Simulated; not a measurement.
{"formula": "In2O3", "space_group": "Ia-3", "property": "the elastic constants, and the bulk, shear and Young's moduli", "method": {"name": "small strains, starting from the crystal as relaxed in revPBE+D3", "program": "our DFT code", "run_in": "revPBE+D3", "as_run": ["Our DFT code strained the relaxed crystal, in revPBE+D3."], "in_general": "The cell is strained slightly along each independent direction, its atoms are relaxed, and the elastic constants are read from the stresses, in the ground state's own method and magnetic order. The moduli are Hill's means for a dense polycrystal at 0 K. They say how a perfect crystal gives at first, and nothing of when it yields or breaks. Our DFT code, VASP or ABINIT gives the forces and stresses, and our own scripts fit the constants to them. Outside our DFT code they also relax the atoms, and they correct VASP's stress for its cutoff."}, "notes": ["Our DFT code strained the relaxed crystal, in revPBE+D3."], "structure": {"cell": {"a": 10.235}, "sites": [["In", "8a", 0, 0, 0], ["In", "24d", 0.2838, 0, 0.25], ["O", "48e", 0.0953, 0.1406, 0.6318]], "relaxed_in": "revPBE+D3", "starting_structure": "a measured one from the Crystallography Open Database"}, "values": {"bulk_modulus_in_GPa": 147, "shear_modulus_in_GPa": 57, "Young's_modulus_in_GPa": 150}, "notes_on_the_results": {"notes": ["Elastic constants in GPa (atoms relaxed under strains of about 1%): C₁₁ = 223, C₁₂ = 110, C₄₄ = 56.4.", "A polycrystal, by Hill's mean: bulk modulus 147 GPa, shear modulus 56.6 GPa, Young's modulus 150 GPa, Poisson's ratio 0.33."]}, "run_times": {"this_calculation": ["Our DFT code, revPBE+D3 relaxation in a fixed cell for the elastic constants, 3 runs (40 atoms, 32 k-points, 4 steps): 28 to 48 s each on 16 vCPUs (AMD EPYC), summing to 1.8 min."]}}